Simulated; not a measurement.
{"formula": "PuHfF7", "space_group": "P2_1", "property": "orbital make-up of the electronic states", "method": {"name": "r²SCAN+U (U = 1 eV on Pu), with Löwdin's projections of the states", "program": "dft", "known_error": "We haven't tested it with a U on an f shell, and without a U another choice of orbitals often changes a share by 10 to 60% of itself, and typically moves a centre by 0.1 eV, or by 0.3 for an early metal's d and 0.7 for a metal's p."}, "notes": ["The DFT code projects the states on free atoms' orbitals, made orthogonal by Löwdin's method, and our own script averages over energy, so counts and shares are approximate.", "A shell's centre is the mean energy of the middle 80% of its filled states, over all its element's atoms, and its marks are the means around their 10% and 90% points. Its count includes its share of the bonds, so a formally empty shell has one too.", "What a shell has below the lowest energy that is counted, as in the 2s bands of N, O and F, is left out, so its count can be short.", "Energies are from the valence-band top, and states are counted down to −12 eV. A shell may have gaps between its marks, so its centre is a mean and needn't be a level. Weight in a distant band can pull a mark far out, and the centre too.", "The U lowers the filled states of the shell that it acts on and raises the empty ones, so these figures depend on its size.", "In reality the 5f states of Pu are much changed by spin–orbit coupling and by correlation, which are left out, so their figures are only a rough guide.", "The shares of the highest filled and the lowest empty state are means over any states that are degenerate with them. Those within 0.3 eV can differ, since a flatter band nearby can outweigh that state.", "The rest of the states lies in shells that aren't named, such as most elements' outer s, or in no orbital, as between the atoms. Most metals' empty p shells aren't projected on, so their neighbours' counts and shares take in part of that weight.", "The d shell of Pu is wide enough to take in part of the neighbours' states, so its weight in the filled states can be too high.", "These states are calculated without spin–orbit coupling, which would split Hf 5d.", "The remaining notes are on the crystal's structure and ground state.", "With spin–orbit coupling a gap in r²SCAN+U is usually too narrow, so it needn't be nearer the real one than the gap without.", "r²SCAN+U can choose the wrong magnetic order, or give one to a crystal that really has none."], "caution": "The crystal's structure or ground state is in some doubt; see the notes after the results.", "values": {"filled_shells": {"Pu 6d": {"electrons_per_atom": 0.8, "centre_eV": -6.17, "lower_mark_eV": -7.4, "upper_mark_eV": -4.9}, "Pu 5f": {"electrons_per_atom": 5.1, "centre_eV": -0.52, "lower_mark_eV": -2.5, "upper_mark_eV": 0.0}, "Hf 5d": {"electrons_per_atom": 1.4, "centre_eV": -6.67, "lower_mark_eV": -7.5, "upper_mark_eV": -5.8}, "F 2p": {"electrons_per_atom": 5.5, "centre_eV": -5.55, "lower_mark_eV": -7.1, "upper_mark_eV": -4.5}}, "shares_within_0.3_eV_of_the_valence_band_top_percent": {"Pu 5f": 96, "F 2p": 3, "the rest": 1}, "shares_within_0.3_eV_of_the_conduction_band_bottom_percent": {"Pu 5f": 94, "F 2p": 2, "Pu 6d": 1, "Hf 5d": 1, "the rest": 1}, "shares_of_the_highest_filled_state_percent": {"Pu 5f": 96, "F 2p": 3, "the rest": 1}, "shares_of_the_lowest_empty_state_percent": {"Pu 5f": 94, "Hf 5d": 2, "Pu 6d": 2, "F 2p": 1, "the rest": 1}, "other_spins_edge_below_the_valence_band_top_eV": 4.11, "other_spins_edge_above_the_conduction_band_bottom_eV": 1.56, "top_and_bottom_have_opposite_spins": false}, "structure": {"cell": {"a": 6.241, "b": 5.831, "c": 8.479, "beta": 101.91}, "sites": [["Pu", "2a", 0.1651, 0, 0.1828], ["Hf", "2a", 0.3036, 0.9897, 0.7188], ["F", "2a", 0.0677, 0.3194, 0.0225], ["F", "2a", 0.0542, 0.2065, 0.7104], ["F", "2a", 0.1055, 0.7185, 0.7171], ["F", "2a", 0.2527, -0.0046, 0.4798], ["F", "2a", 0.356, 0.9811, 0.9612], ["F", "2a", 0.4523, 0.2641, 0.2793], ["F", "2a", 0.4714, 0.7404, 0.2595]], "relaxed_in": "r²SCAN+U (U = 1 eV on Pu)", "starting_structure": "a guess, made by putting other elements into another crystal's structure, and relaxing or resizing it with learned potentials"}, "ground_state": {"method": "r²SCAN+U", "program": "dft", "energy_above_hull_meV_per_atom": 43, "magnetic_order": "ferromagnetic", "kind_of_order_is_decided_in_this_method": false}, "notes_on_the_results": {"notes": ["The remaining notes are on the crystal's structure and ground state.", "The ground state's moments on plutonium are the spins alone, without the orbital moments that spin–orbit coupling brings. The real moments on plutonium, and their order, may be quite different, or they may vanish.", "The magnetic order is undecided, since the lowest states are too close to rank with confidence.", "The electrons with a U may settle in several states, and this is the lowest that a search found in this cell."]}, "run_times": {"this_property": ["r²SCAN+U single point with density of states (18 atoms, 60 k-points, 630-point k-mesh for the density of states, spin-polarised): 2.6 min on 16 vCPUs (AMD EPYC)."]}}